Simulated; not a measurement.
{"material": "amorphous La₀.₈Hf₀.₂O₁.₃₇N₀.₁₅ on 4H-SiC", "family": "amorphous insulators on GaN and silicon carbide", "design": {"channel": "4H-SiC", "host": "La", "guest": "Hf", "share": 0.2, "nitrogen": 0.1}, "what": "one periodic stack of partly crystallised La₀.₈Hf₀.₂O₁.₃₇N₀.₁₅ and 4H-SiC(0001), with two interfaces", "formula": "Hf7La28C120H24N6O59Si120", "method": "Quenched from the melt with the learned potential PET-MAD, and partly relaxed in r²SCAN with the channel's inner planes held. The barriers use this stack's line-up, HSE06 edges for the channel, and dielectric-dependent PBE0 edges for the vibrating glass. The channel is two mirrored halves, whose backs are capped with hydrogen and face each other across a gap.", "check_against_measurements": {"summary": "Barriers for holes were compared with 18 photoemission values from three groups, mostly of simple oxides on GaN. A change of insulator within one group's values was 0.63 eV off, against 1.03 eV for predicting no change, but among the metal oxides alone it was hardly better than predicting no change. Barriers for electrons failed the same check (1.6 eV off, no better than no change), and oxynitrides, the interface's own dipole and the other properties are unchecked.", "properties": {"barrier for holes": {"bar": "missed, with an error in a change of 0.63 eV, where 0.5 was allowed and predicting no change gives 1.03", "least_change_taken_as_resolved": "0.65 eV"}}, "failed": {"barrier for electrons": "an error in a change of 1.63 eV, against a bar of 0.50 and 1.60 for predicting no change"}}, "known_limit": "Against 12 measured cases on GaN and SiC, ten of this method's conduction edges were within about 0.8 eV, as often high as low. MgO's was about 3 eV too low, and that of an oxide of Al and Ti 1.5 eV too high. So a change in the barrier for electrons between insulators was no better than predicting none.", "caveats": ["By our own rule, a cell is partly crystallised if its cations' strongest Bragg peak is over half a perfect crystal's. Glassy ones have 0.15 to 0.4 of it, and some lie between.", "The hybrid's gaps of these glasses can miss those of real films by about 2 eV either way. Silica's is 9.9 eV against a measured 8.9 (Afanas'ev and Stesmans, 2000), and MgO's barriers on GaN are 2.3 eV for holes and 0.1 for electrons, against a measured 1.2 and 2.8 (Supardan and colleagues, 2019)."], "caution": "Some of these results are doubtful; see the notes after them.", "quench_ps": 13.8, "partly_crystallised": true, "strongest_bragg_peak_of_the_cations": 0.508, "barriers_ev": {"electrons": 0.915, "holes": 0.027}, "r2scan_gap_at_one_k_point_ev": 0.661, "largest_force_left_ev_angstrom": 0.08, "structure_from_learned_potential": {"lattice_angstrom": [[9.228, 5.328, 0.0], [-9.228, 5.328, 0.0], [0.0, 0.0, 46.184]], "sites_fractional": [["Si", 0.0017, 0.5001, 0.5955], ["Si", 0.1652, 0.8371, 0.5958], ["Si", 0.9919, 0.996, 0.5929], ["Si", 0.1667, 0.3332, 0.5945], ["Si", 0.3326, 0.6693, 0.5943], ["Si", 0.3383, 0.1724, 0.595], ["Si", 0.5022, 0.5048, 0.591], ["Si", 0.662, 0.8368, 0.5924], ["Si", 0.4996, 0.0011, 0.5935], ["Si", 0.6727, 0.3303, 0.5932], ["Si", 0.8278, 0.6634, 0.5949], ["Si", 0.8341, 0.1659, 0.5941], ["C", 0.1655, 0.6683, 0.581], ["C", 0.3329, 0.0033, 0.5805], ["C", 0.1662, 0.1659, 0.5812], ["C", 0.3318, 0.5011, 0.5801], ["C", 0.4954, 0.8333, 0.5792], ["C", 0.5052, 0.3358, 0.5801], ["C", 0.6673, 0.6711, 0.5789], ["C", 0.8307, 0.001, 0.5788], ["C", 0.6674, 0.1644, 0.5794], ["C", 0.8356, 0.5002, 0.5806], ["C", 0.9969, 0.8309, 0.5805], ["C", 0.0011, 0.3342, 0.5805], ["Si", 0.1661, 0.667, 0.5397], ["Si", 0.3329, 0.0005, 0.5395], ["Si", 0.1665, 0.1663, 0.5396], ["Si", 0.3331, 0.5004, 0.539], ["Si", 0.4987, 0.8332, 0.5388], ["Si", 0.501, 0.3339, 0.539], ["Si", 0.6669, 0.6673, 0.5386], ["Si", 0.8329, 0.0003, 0.5386], ["Si", 0.6668, 0.1661, 0.5389], ["Si", 0.8343, 0.5004, 0.5394], ["Si", 0.9995, 0.8325, 0.5395], ["Si", 0.0002, 0.3337, 0.5394], ["C", 0.1667, 0.5, 0.5253], ["C", 0.3333, 0.8333, 0.5253], ["C", 0.1667, 1.0, 0.5253], ["C", 0.3333, 0.3333, 0.5253], ["C", 0.5, 0.6667, 0.5253], ["C", 0.5, 0.1667, 0.5253], ["C", 0.6667, 0.5, 0.5253], ["C", 0.8333, 0.8333, 0.5253], ["C", 0.6667, 1.0, 0.5253], ["C", 0.8333, 0.3333, 0.5253], ["C", 0.0, 0.6667, 0.5253], ["C", 0.0, 0.1667, 0.5253], ["Si", 0.1667, 0.5, 0.4843], ["Si", 0.3333, 0.8333, 0.4843], ["Si", 0.1667, 1.0, 0.4843], ["Si", 0.3333, 0.3333, 0.4843], ["Si", 0.5, 0.6667, 0.4843], ["Si", 0.5, 0.1667, 0.4843], ["Si", 0.6667, 0.5, 0.4843], ["Si", 0.8333, 0.8333, 0.4843], ["Si", 0.6667, 1.0, 0.4843], ["Si", 0.8333, 0.3333, 0.4843], ["Si", 0.0, 0.6667, 0.4843], ["Si", 0.0, 0.1667, 0.4843], ["C", 0.1667, 0.6667, 0.4707], ["C", 0.3333, 0.0, 0.4707], ["C", 0.1667, 0.1667, 0.4707], ["C", 0.3333, 0.5, 0.4707], ["C", 0.5, 0.8333, 0.4707], ["C", 0.5, 0.3333, 0.4707], ["C", 0.6667, 0.6667, 0.4707], ["C", 0.8333, 0.0, 0.4707], ["C", 0.6667, 0.1667, 0.4707], ["C", 0.8333, 0.5, 0.4707], ["C", 0.0, 0.8333, 0.4707], ["C", 0.0, 0.3333, 0.4707], ["Si", 0.1667, 0.6667, 0.4298], ["Si", 0.3333, 0.0, 0.4298], ["Si", 0.1667, 0.1667, 0.4298], ["Si", 0.3333, 0.5, 0.4298], ["Si", 0.5, 0.8333, 0.4298], ["Si", 0.5, 0.3333, 0.4298], ["Si", 0.6667, 0.6667, 0.4298], ["Si", 0.8333, 0.0, 0.4298], ["Si", 0.6667, 0.1667, 0.4298], ["Si", 0.8333, 0.5, 0.4298], ["Si", 0.0, 0.8333, 0.4298], ["Si", 0.0, 0.3333, 0.4298], ["C", 1.0, 0.5, 0.4163], ["C", 0.1667, 0.8333, 0.4163], ["C", 0.0, 0.0, 0.4163], ["C", 0.1667, 0.3333, 0.4163], ["C", 0.3333, 0.6667, 0.4163], ["C", 0.3333, 0.1667, 0.4163], ["C", 0.5, 0.5, 0.4163], ["C", 0.6667, 0.8333, 0.4163], ["C", 0.5, 1.0, 0.4163], ["C", 0.6667, 0.3333, 0.4163], ["C", 0.8333, 0.6667, 0.4163], ["C", 0.8333, 0.1667, 0.4163], ["Si", 1.0, 0.5, 0.3753], ["Si", 0.1667, 0.8333, 0.3753], ["Si", 0.0, 0.0, 0.3753], ["Si", 0.1667, 0.3333, 0.3753], ["Si", 0.3333, 0.6667, 0.3753], ["Si", 0.3333, 0.1667, 0.3753], ["Si", 0.5, 0.5, 0.3753], ["Si", 0.6667, 0.8333, 0.3753], ["Si", 0.5, 1.0, 0.3753], ["Si", 0.6667, 0.3333, 0.3753], ["Si", 0.8333, 0.6667, 0.3753], ["Si", 0.8333, 0.1667, 0.3753], ["C", 0.1667, 0.6667, 0.3616], ["C", 0.3333, 0.0, 0.3616], ["C", 0.1667, 0.1667, 0.3616], ["C", 0.3333, 0.5, 0.3616], ["C", 0.5, 0.8333, 0.3616], ["C", 0.5, 0.3333, 0.3616], ["C", 0.6667, 0.6667, 0.3616], ["C", 0.8333, 0.0, 0.3616], ["C", 0.6667, 0.1667, 0.3616], ["C", 0.8333, 0.5, 0.3616], ["C", 0.0, 0.8333, 0.3616], ["C", 0.0, 0.3333, 0.3616], ["H", 0.1667, 0.6667, 0.3385], ["H", 0.3333, 0.0, 0.3385], ["H", 0.1667, 0.1667, 0.3385], ["H", 0.3333, 0.5, 0.3385], ["H", 0.5, 0.8333, 0.3385], ["H", 0.5, 0.3333, 0.3385], ["H", 0.6667, 0.6667, 0.3385], ["H", 0.8333, 0.0, 0.3385], ["H", 0.6667, 0.1667, 0.3385], ["H", 0.8333, 0.5, 0.3385], ["H", 0.0, 0.8333, 0.3385], ["H", 0.0, 0.3333, 0.3385], ["Si", 0.0022, 0.5006, 0.9958], ["Si", 0.1748, 0.8384, 0.9985], ["Si", 0.0011, 0.9979, 0.9994], ["Si", 0.1629, 0.3285, 0.9989], ["Si", 0.3311, 0.666, 0.0064], ["Si", 0.3365, 0.1723, 0.9977], ["Si", 0.4979, 0.5089, 0.9997], ["Si", 0.6693, 0.8336, 0.0041], ["Si", 0.501, 0.002, 0.9991], ["Si", 0.6709, 0.333, 0.9999], ["Si", 0.8311, 0.6649, 0.9992], ["Si", 0.833, 0.1633, 0.9993], ["C", 0.1655, 0.6684, 0.0136], ["C", 0.3371, 0.0053, 0.013], ["C", 0.1677, 0.1658, 0.0132], ["C", 0.3289, 0.4973, 0.0145], ["C", 0.5006, 0.8343, 0.014], ["C", 0.5029, 0.3396, 0.0121], ["C", 0.6665, 0.6668, 0.0147], ["C", 0.8361, 0.0005, 0.0144], ["C", 0.6673, 0.1647, 0.0136], ["C", 0.8363, 0.5006, 0.0129], ["C", 0.0025, 0.8318, 0.0126], ["C", 0.9988, 0.3326, 0.0125], ["Si", 0.1654, 0.6666, 0.0547], ["Si", 0.3339, 0.0016, 0.0539], ["Si", 0.1668, 0.1663, 0.054], ["Si", 0.3321, 0.4986, 0.0552], ["Si", 0.5003, 0.834, 0.0554], ["Si", 0.5005, 0.3344, 0.0537], ["Si", 0.667, 0.6663, 0.0551], ["Si", 0.8343, 0.0004, 0.055], ["Si", 0.6668, 0.1666, 0.0543], ["Si", 0.8344, 0.5, 0.0537], ["Si", 0.0009, 0.8331, 0.0538], ["Si", 0.9994, 0.3333, 0.0536], ["C", 0.1667, 0.5, 0.068], ["C", 0.3333, 0.8333, 0.068], ["C", 0.1667, 1.0, 0.068], ["C", 0.3333, 0.3333, 0.068], ["C", 0.5, 0.6667, 0.068], ["C", 0.5, 0.1667, 0.068], ["C", 0.6667, 0.5, 0.068], ["C", 0.8333, 0.8333, 0.068], ["C", 0.6667, 1.0, 0.068], ["C", 0.8333, 0.3333, 0.068], ["C", 0.0, 0.6667, 0.068], ["C", 0.0, 0.1667, 0.068], ["Si", 0.1667, 0.5, 0.109], ["Si", 0.3333, 0.8333, 0.109], ["Si", 0.1667, 1.0, 0.109], ["Si", 0.3333, 0.3333, 0.109], ["Si", 0.5, 0.6667, 0.109], ["Si", 0.5, 0.1667, 0.109], ["Si", 0.6667, 0.5, 0.109], ["Si", 0.8333, 0.8333, 0.109], ["Si", 0.6667, 1.0, 0.109], ["Si", 0.8333, 0.3333, 0.109], ["Si", 0.0, 0.6667, 0.109], ["Si", 0.0, 0.1667, 0.109], ["C", 0.1667, 0.6667, 0.1227], ["C", 0.3333, 0.0, 0.1227], ["C", 0.1667, 0.1667, 0.1227], ["C", 0.3333, 0.5, 0.1227], ["C", 0.5, 0.8333, 0.1227], ["C", 0.5, 0.3333, 0.1227], ["C", 0.6667, 0.6667, 0.1227], ["C", 0.8333, 0.0, 0.1227], ["C", 0.6667, 0.1667, 0.1227], ["C", 0.8333, 0.5, 0.1227], ["C", 0.0, 0.8333, 0.1227], ["C", 0.0, 0.3333, 0.1227], ["Si", 0.1667, 0.6667, 0.1636], ["Si", 0.3333, 0.0, 0.1636], ["Si", 0.1667, 0.1667, 0.1636], ["Si", 0.3333, 0.5, 0.1636], ["Si", 0.5, 0.8333, 0.1636], ["Si", 0.5, 0.3333, 0.1636], ["Si", 0.6667, 0.6667, 0.1636], ["Si", 0.8333, 0.0, 0.1636], ["Si", 0.6667, 0.1667, 0.1636], ["Si", 0.8333, 0.5, 0.1636], ["Si", 0.0, 0.8333, 0.1636], ["Si", 0.0, 0.3333, 0.1636], ["C", 1.0, 0.5, 0.1771], ["C", 0.1667, 0.8333, 0.1771], ["C", 0.0, 0.0, 0.1771], ["C", 0.1667, 0.3333, 0.1771], ["C", 0.3333, 0.6667, 0.1771], ["C", 0.3333, 0.1667, 0.1771], ["C", 0.5, 0.5, 0.1771], ["C", 0.6667, 0.8333, 0.1771], ["C", 0.5, 1.0, 0.1771], ["C", 0.6667, 0.3333, 0.1771], ["C", 0.8333, 0.6667, 0.1771], ["C", 0.8333, 0.1667, 0.1771], ["Si", 1.0, 0.5, 0.2181], ["Si", 0.1667, 0.8333, 0.2181], ["Si", 0.0, 0.0, 0.2181], ["Si", 0.1667, 0.3333, 0.2181], ["Si", 0.3333, 0.6667, 0.2181], ["Si", 0.3333, 0.1667, 0.2181], ["Si", 0.5, 0.5, 0.2181], ["Si", 0.6667, 0.8333, 0.2181], ["Si", 0.5, 1.0, 0.2181], ["Si", 0.6667, 0.3333, 0.2181], ["Si", 0.8333, 0.6667, 0.2181], ["Si", 0.8333, 0.1667, 0.2181], ["C", 0.1667, 0.6667, 0.2317], ["C", 0.3333, 0.0, 0.2317], ["C", 0.1667, 0.1667, 0.2317], ["C", 0.3333, 0.5, 0.2317], ["C", 0.5, 0.8333, 0.2317], ["C", 0.5, 0.3333, 0.2317], ["C", 0.6667, 0.6667, 0.2317], ["C", 0.8333, 0.0, 0.2317], ["C", 0.6667, 0.1667, 0.2317], ["C", 0.8333, 0.5, 0.2317], ["C", 0.0, 0.8333, 0.2317], ["C", 0.0, 0.3333, 0.2317], ["H", 0.1667, 0.6667, 0.2549], ["H", 0.3333, 0.0, 0.2549], ["H", 0.1667, 0.1667, 0.2549], ["H", 0.3333, 0.5, 0.2549], ["H", 0.5, 0.8333, 0.2549], ["H", 0.5, 0.3333, 0.2549], ["H", 0.6667, 0.6667, 0.2549], ["H", 0.8333, 0.0, 0.2549], ["H", 0.6667, 0.1667, 0.2549], ["H", 0.8333, 0.5, 0.2549], ["H", 0.0, 0.8333, 0.2549], ["H", 0.0, 0.3333, 0.2549], ["O", 0.4634, 0.3714, 0.8884], ["O", 0.3099, 0.6017, 0.8523], ["La", 0.9154, 0.9776, 0.8638], ["O", 0.2288, 0.6859, 0.6818], ["O", 0.4736, 0.4817, 0.8217], ["O", 0.5259, 0.1052, 0.9032], ["O", 0.6848, 0.7943, 0.7416], ["N", 0.949, 0.8704, 0.6811], ["O", 0.4797, 0.8021, 0.9184], ["La", 0.1263, 0.323, 0.7282], ["O", 0.005, 0.4932, 0.6315], ["O", 0.4977, 0.9965, 0.6286], ["La", 0.3693, 0.1181, 0.7282], ["O", 0.1764, 0.3434, 0.63], ["La", 0.5436, 0.3495, 0.7953], ["La", 0.7309, 0.9152, 0.9357], ["Hf", 0.127, 0.0693, 0.7916], ["O", 0.8095, 0.6618, 0.9648], ["O", 0.997, 0.9099, 0.8187], ["N", 0.7649, 0.0504, 0.8947], ["O", 0.7675, 0.5794, 0.788], ["O", 0.609, 0.2798, 0.8425], ["O", 0.6497, 0.1965, 0.772], ["O", 0.0113, 0.5033, 0.7626], ["N", 0.0174, 0.5082, 0.9595], ["La", 0.4611, 0.9738, 0.7975], ["O", 0.6822, 0.3214, 0.6287], ["O", 0.25, 0.7563, 0.7892], ["La", 0.3665, 0.106, 0.8665], ["O", 0.7974, 0.1002, 0.8333], ["O", 0.966, 0.9831, 0.6278], ["O", 0.3127, 0.5648, 0.7458], ["O", 0.1582, 0.1411, 0.8731], ["O", 0.6272, 0.6446, 0.6776], ["Hf", 0.3376, 0.8708, 0.6552], ["O", 0.9592, 0.6553, 0.8531], ["O", 0.1664, 0.4009, 0.902], ["O", 0.4873, 0.5366, 0.9653], ["La", 0.6786, 0.0212, 0.7317], ["La", 0.5586, 0.4073, 0.9357], ["La", 0.2924, 0.3768, 0.8586], ["La", 0.9797, 0.6611, 0.6695], ["O", 0.4346, 0.9406, 0.7422], ["La", 0.2587, 0.5628, 0.9386], ["O", 0.239, 0.9916, 0.9115], ["O", 0.1681, 0.9651, 0.7589], ["Hf", 0.8096, 0.2826, 0.6611], ["O", 0.2044, 0.7219, 0.9105], ["O", 0.836, 0.1708, 0.6292], ["O", 0.1976, 0.8429, 0.9638], ["La", 0.0803, 0.544, 0.8703], ["O", 0.3282, 0.1128, 0.8106], ["O", 0.8454, 0.3502, 0.8786], ["O", 0.1624, 0.1374, 0.7136], ["O", 0.7788, 0.5165, 0.9119], ["La", 0.9473, 0.8805, 0.7302], ["O", 0.5266, 0.3733, 0.7398], ["La", 0.2977, 0.5599, 0.7984], ["O", 0.9164, 0.8975, 0.9106], ["La", 0.5242, 0.7921, 0.8632], ["La", 0.145, 0.1406, 0.9277], ["O", 0.9915, 0.9926, 0.9647], ["O", 0.711, 0.7475, 0.8522], ["O", 0.6899, 0.139, 0.6902], ["O", 0.6756, 0.3224, 0.9649], ["La", 0.7379, 0.7893, 0.7977], ["Hf", 0.195, 0.4957, 0.6593], ["O", 0.3274, 0.6696, 0.6302], ["La", 0.1525, 0.0786, 0.6618], ["N", 0.1697, 0.8466, 0.6328], ["Hf", 0.7012, 0.1516, 0.8649], ["La", 0.9955, 0.7395, 0.9292], ["La", 0.7143, 0.5153, 0.8635], ["La", 0.8075, 0.4169, 0.7357], ["O", 0.9723, 0.6716, 0.7223], ["O", 0.5002, 0.9869, 0.9643], ["O", 0.5293, 0.797, 0.807], ["La", 0.57, 0.4297, 0.6531], ["O", 0.9202, 0.0072, 0.7727], ["O", 0.053, 0.4755, 0.8209], ["O", 0.008, 0.3772, 0.6828], ["O", 0.3574, 0.1992, 0.63], ["O", 0.6543, 0.8428, 0.6271], ["Hf", 0.3792, 0.9289, 0.9272], ["La", 0.8397, 0.3156, 0.9301], ["O", 0.8244, 0.142, 0.9643], ["O", 0.343, 0.1864, 0.9626], ["La", 0.924, 0.2576, 0.7935], ["O", 0.889, 0.2312, 0.7399], ["N", 0.8017, 0.6496, 0.6316], ["La", 0.0087, 0.6669, 0.8038], ["O", 0.1706, 0.3299, 0.964], ["O", 0.4885, 0.9808, 0.8496], ["Hf", 0.7824, 0.8048, 0.6527], ["O", 0.3179, 0.9987, 0.6846], ["La", 0.2093, 0.7173, 0.7373], ["O", 0.3058, 0.4454, 0.6867], ["O", 0.763, 0.4322, 0.6817], ["N", 0.1624, 0.2804, 0.79], ["La", 0.5133, 0.5767, 0.7221]]}, "structure_after_r2scan": {"lattice_angstrom": [[9.228, 5.328, 0.0], [-9.228, 5.328, 0.0], [0.0, 0.0, 46.184]], "sites_fractional": [["Si", 0.0021, 0.4992, 0.5951], ["Si", 0.1649, 0.8359, 0.5959], ["Si", 0.99, 0.9933, 0.593], ["Si", 0.1636, 0.3296, 0.5942], ["Si", 0.3325, 0.6698, 0.5943], ["Si", 0.3354, 0.1702, 0.5949], ["Si", 0.5006, 0.5025, 0.5845], ["Si", 0.6613, 0.8371, 0.5922], ["Si", 0.4987, 0.9997, 0.5934], ["Si", 0.6741, 0.3288, 0.5934], ["Si", 0.8276, 0.6602, 0.5948], ["Si", 0.8336, 0.165, 0.5935], ["C", 0.1659, 0.6678, 0.5808], ["C", 0.3326, 0.0028, 0.5805], ["C", 0.1643, 0.1636, 0.5811], ["C", 0.3311, 0.4997, 0.5803], ["C", 0.4952, 0.8325, 0.579], ["C", 0.5048, 0.3354, 0.5804], ["C", 0.6666, 0.6697, 0.5789], ["C", 0.8301, 0.9996, 0.5786], ["C", 0.6663, 0.1633, 0.5793], ["C", 0.8351, 0.4984, 0.5804], ["C", 0.9957, 0.8289, 0.5806], ["C", 0.0006, 0.3333, 0.5801], ["Si", 0.1663, 0.6674, 0.5398], ["Si", 0.3323, 0.9999, 0.5397], ["Si", 0.1654, 0.165, 0.5396], ["Si", 0.332, 0.5003, 0.5383], ["Si", 0.4986, 0.8335, 0.5388], ["Si", 0.5012, 0.3328, 0.5383], ["Si", 0.6678, 0.6682, 0.5379], ["Si", 0.8327, 0.0004, 0.5386], ["Si", 0.667, 0.1659, 0.5389], ["Si", 0.8348, 0.5, 0.5395], ["Si", 0.9996, 0.8319, 0.5397], ["Si", 0.9998, 0.333, 0.5394], ["C", 0.1667, 0.5, 0.5253], ["C", 0.3333, 0.8333, 0.5253], ["C", 0.1667, 1.0, 0.5253], ["C", 0.3333, 0.3333, 0.5253], ["C", 0.5, 0.6667, 0.5253], ["C", 0.5, 0.1667, 0.5253], ["C", 0.6667, 0.5, 0.5253], ["C", 0.8333, 0.8333, 0.5253], ["C", 0.6667, 1.0, 0.5253], ["C", 0.8333, 0.3333, 0.5253], ["C", 0.0, 0.6667, 0.5253], ["C", 0.0, 0.1667, 0.5253], ["Si", 0.1667, 0.5, 0.4843], ["Si", 0.3333, 0.8333, 0.4843], ["Si", 0.1667, 1.0, 0.4843], ["Si", 0.3333, 0.3333, 0.4843], ["Si", 0.5, 0.6667, 0.4843], ["Si", 0.5, 0.1667, 0.4843], ["Si", 0.6667, 0.5, 0.4843], ["Si", 0.8333, 0.8333, 0.4843], ["Si", 0.6667, 1.0, 0.4843], ["Si", 0.8333, 0.3333, 0.4843], ["Si", 0.0, 0.6667, 0.4843], ["Si", 0.0, 0.1667, 0.4843], ["C", 0.1667, 0.6667, 0.4707], ["C", 0.3333, 0.0, 0.4707], ["C", 0.1667, 0.1667, 0.4707], ["C", 0.3333, 0.5, 0.4707], ["C", 0.5, 0.8333, 0.4707], ["C", 0.5, 0.3333, 0.4707], ["C", 0.6667, 0.6667, 0.4707], ["C", 0.8333, 0.0, 0.4707], ["C", 0.6667, 0.1667, 0.4707], ["C", 0.8333, 0.5, 0.4707], ["C", 0.0, 0.8333, 0.4707], ["C", 0.0, 0.3333, 0.4707], ["Si", 0.1667, 0.6667, 0.4298], ["Si", 0.3333, 0.0, 0.4298], ["Si", 0.1667, 0.1667, 0.4298], ["Si", 0.3333, 0.5, 0.4298], ["Si", 0.5, 0.8333, 0.4298], ["Si", 0.5, 0.3333, 0.4298], ["Si", 0.6667, 0.6667, 0.4298], ["Si", 0.8333, 0.0, 0.4298], ["Si", 0.6667, 0.1667, 0.4298], ["Si", 0.8333, 0.5, 0.4298], ["Si", 0.0, 0.8333, 0.4298], ["Si", 0.0, 0.3333, 0.4298], ["C", 1.0, 0.5, 0.4163], ["C", 0.1667, 0.8333, 0.4163], ["C", 0.0, 0.0, 0.4163], ["C", 0.1667, 0.3333, 0.4163], ["C", 0.3333, 0.6667, 0.4163], ["C", 0.3333, 0.1667, 0.4163], ["C", 0.5, 0.5, 0.4163], ["C", 0.6667, 0.8333, 0.4163], ["C", 0.5, 1.0, 0.4163], ["C", 0.6667, 0.3333, 0.4163], ["C", 0.8333, 0.6667, 0.4163], ["C", 0.8333, 0.1667, 0.4163], ["Si", 1.0, 0.5, 0.3753], ["Si", 0.1667, 0.8333, 0.3753], ["Si", 0.0, 0.0, 0.3753], ["Si", 0.1667, 0.3333, 0.3753], ["Si", 0.3333, 0.6667, 0.3753], ["Si", 0.3333, 0.1667, 0.3753], ["Si", 0.5, 0.5, 0.3753], ["Si", 0.6667, 0.8333, 0.3753], ["Si", 0.5, 1.0, 0.3753], ["Si", 0.6667, 0.3333, 0.3753], ["Si", 0.8333, 0.6667, 0.3753], ["Si", 0.8333, 0.1667, 0.3753], ["C", 0.1667, 0.6667, 0.3616], ["C", 0.3333, 0.0, 0.3616], ["C", 0.1667, 0.1667, 0.3616], ["C", 0.3333, 0.5, 0.3616], ["C", 0.5, 0.8333, 0.3616], ["C", 0.5, 0.3333, 0.3616], ["C", 0.6667, 0.6667, 0.3616], ["C", 0.8333, 0.0, 0.3616], ["C", 0.6667, 0.1667, 0.3616], ["C", 0.8333, 0.5, 0.3616], ["C", 0.0, 0.8333, 0.3616], ["C", 0.0, 0.3333, 0.3616], ["H", 0.1667, 0.6667, 0.3385], ["H", 0.3333, 0.0, 0.3385], ["H", 0.1667, 0.1667, 0.3385], ["H", 0.3333, 0.5, 0.3385], ["H", 0.5, 0.8333, 0.3385], ["H", 0.5, 0.3333, 0.3385], ["H", 0.6667, 0.6667, 0.3385], ["H", 0.8333, 0.0, 0.3385], ["H", 0.6667, 0.1667, 0.3385], ["H", 0.8333, 0.5, 0.3385], ["H", 0.0, 0.8333, 0.3385], ["H", 0.0, 0.3333, 0.3385], ["Si", 0.9999, 0.4983, 0.9958], ["Si", 0.1748, 0.8382, 0.9983], ["Si", 0.002, 0.9966, 0.9992], ["Si", 0.1611, 0.3263, 0.9988], ["Si", 0.3309, 0.6647, 0.0089], ["Si", 0.3352, 0.1712, 0.9975], ["Si", 0.4974, 0.5082, 0.9994], ["Si", 0.6697, 0.8325, 0.0079], ["Si", 0.5007, 0.0034, 0.9987], ["Si", 0.67, 0.3328, 0.9997], ["Si", 0.8319, 0.6642, 0.9992], ["Si", 0.8323, 0.1648, 0.9991], ["C", 0.166, 0.6675, 0.0132], ["C", 0.3368, 0.0046, 0.0129], ["C", 0.1669, 0.1647, 0.0132], ["C", 0.3285, 0.4966, 0.0143], ["C", 0.5009, 0.8342, 0.0136], ["C", 0.502, 0.3392, 0.0119], ["C", 0.6663, 0.6657, 0.0148], ["C", 0.8357, 0.0002, 0.0139], ["C", 0.6666, 0.1646, 0.0136], ["C", 0.8354, 0.4999, 0.013], ["C", 0.0026, 0.8309, 0.0126], ["C", 0.9984, 0.3317, 0.0126], ["Si", 0.1648, 0.6659, 0.0548], ["Si", 0.3339, 0.0022, 0.0537], ["Si", 0.1667, 0.1657, 0.0538], ["Si", 0.3315, 0.4977, 0.0554], ["Si", 0.5002, 0.8344, 0.0561], ["Si", 0.5003, 0.3343, 0.0534], ["Si", 0.6672, 0.6656, 0.0555], ["Si", 0.8348, 0.0007, 0.0552], ["Si", 0.6666, 0.1671, 0.0541], ["Si", 0.8343, 0.4996, 0.0536], ["Si", 0.0014, 0.8331, 0.0536], ["Si", 0.9988, 0.3329, 0.0534], ["C", 0.1667, 0.5, 0.068], ["C", 0.3333, 0.8333, 0.068], ["C", 0.1667, 1.0, 0.068], ["C", 0.3333, 0.3333, 0.068], ["C", 0.5, 0.6667, 0.068], ["C", 0.5, 0.1667, 0.068], ["C", 0.6667, 0.5, 0.068], ["C", 0.8333, 0.8333, 0.068], ["C", 0.6667, 1.0, 0.068], ["C", 0.8333, 0.3333, 0.068], ["C", 0.0, 0.6667, 0.068], ["C", 0.0, 0.1667, 0.068], ["Si", 0.1667, 0.5, 0.109], ["Si", 0.3333, 0.8333, 0.109], ["Si", 0.1667, 1.0, 0.109], ["Si", 0.3333, 0.3333, 0.109], ["Si", 0.5, 0.6667, 0.109], ["Si", 0.5, 0.1667, 0.109], ["Si", 0.6667, 0.5, 0.109], ["Si", 0.8333, 0.8333, 0.109], ["Si", 0.6667, 1.0, 0.109], ["Si", 0.8333, 0.3333, 0.109], ["Si", 0.0, 0.6667, 0.109], ["Si", 0.0, 0.1667, 0.109], ["C", 0.1667, 0.6667, 0.1227], ["C", 0.3333, 0.0, 0.1227], ["C", 0.1667, 0.1667, 0.1227], ["C", 0.3333, 0.5, 0.1227], ["C", 0.5, 0.8333, 0.1227], ["C", 0.5, 0.3333, 0.1227], ["C", 0.6667, 0.6667, 0.1227], ["C", 0.8333, 0.0, 0.1227], ["C", 0.6667, 0.1667, 0.1227], ["C", 0.8333, 0.5, 0.1227], ["C", 0.0, 0.8333, 0.1227], ["C", 0.0, 0.3333, 0.1227], ["Si", 0.1667, 0.6667, 0.1636], ["Si", 0.3333, 0.0, 0.1636], ["Si", 0.1667, 0.1667, 0.1636], ["Si", 0.3333, 0.5, 0.1636], ["Si", 0.5, 0.8333, 0.1636], ["Si", 0.5, 0.3333, 0.1636], ["Si", 0.6667, 0.6667, 0.1636], ["Si", 0.8333, 0.0, 0.1636], ["Si", 0.6667, 0.1667, 0.1636], ["Si", 0.8333, 0.5, 0.1636], ["Si", 0.0, 0.8333, 0.1636], ["Si", 0.0, 0.3333, 0.1636], ["C", 1.0, 0.5, 0.1771], ["C", 0.1667, 0.8333, 0.1771], ["C", 0.0, 0.0, 0.1771], ["C", 0.1667, 0.3333, 0.1771], ["C", 0.3333, 0.6667, 0.1771], ["C", 0.3333, 0.1667, 0.1771], ["C", 0.5, 0.5, 0.1771], ["C", 0.6667, 0.8333, 0.1771], ["C", 0.5, 1.0, 0.1771], ["C", 0.6667, 0.3333, 0.1771], ["C", 0.8333, 0.6667, 0.1771], ["C", 0.8333, 0.1667, 0.1771], ["Si", 1.0, 0.5, 0.2181], ["Si", 0.1667, 0.8333, 0.2181], ["Si", 0.0, 0.0, 0.2181], ["Si", 0.1667, 0.3333, 0.2181], ["Si", 0.3333, 0.6667, 0.2181], ["Si", 0.3333, 0.1667, 0.2181], ["Si", 0.5, 0.5, 0.2181], ["Si", 0.6667, 0.8333, 0.2181], ["Si", 0.5, 1.0, 0.2181], ["Si", 0.6667, 0.3333, 0.2181], ["Si", 0.8333, 0.6667, 0.2181], ["Si", 0.8333, 0.1667, 0.2181], ["C", 0.1667, 0.6667, 0.2317], ["C", 0.3333, 0.0, 0.2317], ["C", 0.1667, 0.1667, 0.2317], ["C", 0.3333, 0.5, 0.2317], ["C", 0.5, 0.8333, 0.2317], ["C", 0.5, 0.3333, 0.2317], ["C", 0.6667, 0.6667, 0.2317], ["C", 0.8333, 0.0, 0.2317], ["C", 0.6667, 0.1667, 0.2317], ["C", 0.8333, 0.5, 0.2317], ["C", 0.0, 0.8333, 0.2317], ["C", 0.0, 0.3333, 0.2317], ["H", 0.1667, 0.6667, 0.2549], ["H", 0.3333, 0.0, 0.2549], ["H", 0.1667, 0.1667, 0.2549], ["H", 0.3333, 0.5, 0.2549], ["H", 0.5, 0.8333, 0.2549], ["H", 0.5, 0.3333, 0.2549], ["H", 0.6667, 0.6667, 0.2549], ["H", 0.8333, 0.0, 0.2549], ["H", 0.6667, 0.1667, 0.2549], ["H", 0.8333, 0.5, 0.2549], ["H", 0.0, 0.8333, 0.2549], ["H", 0.0, 0.3333, 0.2549], ["O", 0.4505, 0.3642, 0.8896], ["O", 0.2999, 0.5928, 0.8532], ["La", 0.9054, 0.9685, 0.8635], ["O", 0.2239, 0.6824, 0.6814], ["O", 0.4662, 0.4759, 0.8219], ["O", 0.5191, 0.0996, 0.9034], ["O", 0.6745, 0.7829, 0.7414], ["N", 0.9474, 0.8584, 0.6804], ["O", 0.4713, 0.7944, 0.9191], ["La", 0.1131, 0.3135, 0.7277], ["O", 0.0066, 0.4934, 0.6308], ["O", 0.4952, 0.9925, 0.6285], ["La", 0.3587, 0.1083, 0.7293], ["O", 0.175, 0.3417, 0.6293], ["La", 0.5292, 0.3386, 0.7954], ["La", 0.7234, 0.9184, 0.9352], ["Hf", 0.1122, 0.0604, 0.7912], ["O", 0.8058, 0.6607, 0.9651], ["O", 0.982, 0.9017, 0.8182], ["N", 0.7576, 0.0446, 0.8952], ["O", 0.7584, 0.5675, 0.7864], ["O", 0.5973, 0.2701, 0.8426], ["O", 0.6336, 0.1883, 0.7722], ["O", 0.0024, 0.4982, 0.7642], ["N", 0.0149, 0.5067, 0.9596], ["La", 0.4508, 0.9656, 0.7982], ["O", 0.6804, 0.3166, 0.6287], ["O", 0.2407, 0.7491, 0.7896], ["La", 0.3577, 0.1014, 0.8666], ["O", 0.7815, 0.0891, 0.8339], ["O", 0.9621, 0.9776, 0.6277], ["O", 0.2993, 0.5527, 0.7453], ["O", 0.1477, 0.1361, 0.8733], ["O", 0.6231, 0.6379, 0.6774], ["Hf", 0.337, 0.8696, 0.6555], ["O", 0.9484, 0.6493, 0.8532], ["O", 0.1485, 0.3943, 0.9036], ["O", 0.4869, 0.5404, 0.9653], ["La", 0.6718, 0.0123, 0.7338], ["La", 0.5517, 0.4022, 0.9359], ["La", 0.2827, 0.3699, 0.8581], ["La", 0.9743, 0.6489, 0.6692], ["O", 0.4252, 0.9314, 0.742], ["La", 0.2515, 0.5574, 0.9383], ["O", 0.2312, 0.9865, 0.9117], ["O", 0.1514, 0.9508, 0.7592], ["Hf", 0.8002, 0.264, 0.6618], ["O", 0.1975, 0.7182, 0.9102], ["O", 0.8362, 0.1685, 0.6284], ["O", 0.1972, 0.84, 0.9636], ["La", 0.0707, 0.5392, 0.8704], ["O", 0.3145, 0.1049, 0.8104], ["O", 0.8344, 0.3419, 0.8786], ["O", 0.1503, 0.1272, 0.7133], ["O", 0.7719, 0.5139, 0.9121], ["La", 0.9362, 0.8678, 0.7295], ["O", 0.5172, 0.3636, 0.7387], ["La", 0.2844, 0.5498, 0.7984], ["O", 0.9094, 0.8947, 0.9107], ["La", 0.5141, 0.7842, 0.8634], ["La", 0.1394, 0.1385, 0.9273], ["O", 0.9896, 0.9887, 0.9645], ["O", 0.7, 0.738, 0.8528], ["O", 0.6905, 0.105, 0.6883], ["O", 0.6727, 0.3199, 0.9648], ["La", 0.7254, 0.7785, 0.7975], ["Hf", 0.1899, 0.491, 0.6588], ["O", 0.3273, 0.6661, 0.63], ["La", 0.1502, 0.0724, 0.6619], ["N", 0.1697, 0.8451, 0.633], ["Hf", 0.6884, 0.1444, 0.8654], ["La", 0.9889, 0.7399, 0.9293], ["La", 0.7048, 0.5093, 0.8636], ["La", 0.7946, 0.4144, 0.7377], ["O", 0.964, 0.6602, 0.7214], ["O", 0.5002, 0.983, 0.9641], ["O", 0.5207, 0.7898, 0.8067], ["La", 0.5698, 0.4195, 0.6552], ["O", 0.9063, 0.0018, 0.7719], ["O", 0.0441, 0.4661, 0.8218], ["O", 0.0012, 0.3681, 0.6817], ["O", 0.3571, 0.2024, 0.6295], ["O", 0.6518, 0.8357, 0.6268], ["Hf", 0.3707, 0.923, 0.9273], ["La", 0.8379, 0.3165, 0.9299], ["O", 0.8239, 0.1428, 0.9643], ["O", 0.3405, 0.1835, 0.9624], ["La", 0.913, 0.2504, 0.7941], ["O", 0.8764, 0.2307, 0.7401], ["N", 0.7917, 0.6402, 0.6313], ["La", 0.9999, 0.6606, 0.8038], ["O", 0.1716, 0.3288, 0.9641], ["O", 0.4756, 0.972, 0.8503], ["Hf", 0.7786, 0.7985, 0.6528], ["O", 0.3252, 0.0076, 0.6837], ["La", 0.1998, 0.7087, 0.7378], ["O", 0.2993, 0.4375, 0.6858], ["O", 0.7474, 0.4088, 0.6828], ["N", 0.151, 0.2724, 0.79], ["La", 0.5013, 0.5675, 0.7218]]}, "definitions": "The barrier for holes is the channel's valence edge less the insulator's, and that for electrons is the insulator's conduction edge less the channel's. By our own rule, the glass's valence edge passes over one filled level for every 20 anions, which in oxides usually puts it 0.2 to 0.7 eV under the highest, and with nitrogen can put it further. Its conduction edge passes over up to as many empty levels that are spread over fewer than ten atoms.", "notes_on_the_results": {"caveats": ["Half or more of this design's stacks partly crystallised, so its mean barriers aren't those of a wholly amorphous insulator."]}, "run_times": ["r²SCAN and HSE06 on the channel's crystal (8 atoms): 8 s on 16 vCPUs (Intel Xeon).", "melt, quench and vibrations of the glass with PET-MAD, 6 runs (91 atoms): 1,690 to 2,629 s each on 4 vCPUs (AMD EPYC).", "r²SCAN relaxation of the glass in the DFT code, 6 runs (91 atoms): 607 to 926 s each on 16 vCPUs (AMD EPYC, Intel Xeon).", "levels of the glass in the DFT code, once with HSE06 and twice with dielectric-dependent PBE0, 6 runs (91 atoms): 350 to 591 s each on 16 vCPUs (AMD EPYC, Intel Xeon).", "melt and quench of the insulator on the channel with PET-MAD, 10 runs (268 atoms): 697 to 2,381 s each on 16 vCPUs (AMD EPYC, Intel Xeon).", "r²SCAN relaxation of the stack in the DFT code, 10 runs (364 atoms): 300 to 1,022 s each on 16 vCPUs (AMD EPYC)."]}